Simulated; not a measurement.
{"formula": "NbOICl2", "space_group": "C2", "property": "orbital make-up of the electronic states", "method": {"name": "r²SCAN+rVV10, with Löwdin's projections of the states", "program": "our DFT code", "known_error": "In our tests on 61 crystals, our DFT code and VASP agreed within 0.05 eV on a centre and 1 point on a share nine times in ten, but another choice of orbitals often changes a share by 10 to 60% of itself, and typically moves a centre by 0.1 eV, or by 0.3 for an early metal's d and 0.7 for a metal's p."}, "notes": ["Our DFT code projects the states on free atoms' orbitals, made orthogonal by Löwdin's method, and our own script averages over energy, so counts and shares are approximate.", "A shell's centre is the mean energy of the middle 80% of its filled states, over all its element's atoms, and its marks are the means around their 10% and 90% points. Its count includes its share of the bonds, so a formally empty shell has one too.", "What a shell has below the lowest energy that is counted, as in the 2s bands of N, O and F, is left out, so its count can be short.", "Energies are from the valence-band top, and states are counted down to −12 eV. A shell may have gaps between its marks, so its centre is a mean and needn't be a level. Weight in a distant band can pull a mark far out, and the centre too.", "The shares of the highest filled and the lowest empty state are means over any states that are degenerate with them. Those within 0.3 eV can differ, since a flatter band nearby can outweigh that state.", "The rest of the states lies in shells that aren't named, such as most elements' outer s, or in no orbital, as between the atoms. Most metals' empty p shells aren't projected on, so their neighbours' counts and shares take in part of that weight.", "These states are calculated without spin–orbit coupling, which would split I 5p.", "The remaining notes are on the crystal's structure and ground state.", "The gap of a halide in r²SCAN+rVV10 is typically 25 to 35% too narrow, by our tests."], "structure": {"cell": {"a": 13.025, "b": 3.875, "c": 11.368, "beta": 116.31}, "sites": [["Nb", "4c", 0.1145, 0, 0.183], ["O", "4c", 0.1032, 0.5372, 0.1702], ["I", "4c", 0.0968, 0.0426, 0.4061], ["Cl", "4c", 0.1011, 0.0499, 0.9522], ["Cl", "4c", 0.1905, 0.5442, 0.7378]], "relaxed_in": "r²SCAN+rVV10", "starting_structure": "a calculated one from the Open Quantum Materials Database"}, "values": {"filled_shells": {"Nb 4d": {"electrons_per_atom": 3.0, "centre_eV": -3.95, "lower_mark_eV": -5.7, "upper_mark_eV": -1.5}, "O 2p": {"electrons_per_atom": 4.7, "centre_eV": -3.85, "lower_mark_eV": -5.9, "upper_mark_eV": -1.9}, "I 5p": {"electrons_per_atom": 5.1, "centre_eV": -1.49, "lower_mark_eV": -3.3, "upper_mark_eV": -0.4}, "Cl 3p": {"electrons_per_atom": 5.3, "centre_eV": -2.93, "lower_mark_eV": -4.6, "upper_mark_eV": -1.6}}, "shares_within_0.3_eV_of_the_valence_band_top_percent": {"I 5p": 75, "Nb 4d": 16, "O 2p": 5, "Cl 3p": 3, "the rest": 1}, "shares_within_0.3_eV_of_the_conduction_band_bottom_percent": {"Nb 4d": 70, "Cl 3p": 14, "I 5p": 13, "the rest": 3}, "shares_of_the_highest_filled_state_percent": {"I 5p": 69, "Nb 4d": 23, "Cl 3p": 5, "O 2p": 3, "the rest": 1}, "shares_of_the_lowest_empty_state_percent": {"Nb 4d": 77, "I 5p": 11, "Cl 3p": 9, "the rest": 3}}, "ground_state": {"method": "r²SCAN+rVV10", "program": "our DFT code", "energy_above_hull_meV_per_atom": 0, "magnetic_order": "none"}, "run_times": {"this_property": ["Our DFT code, r²SCAN+rVV10 single point with density of states (10 atoms, 7×7×7 k-mesh, 15×15×15 k-mesh for the density of states): 2.0 min on 16 vCPUs (AMD EPYC)."]}}